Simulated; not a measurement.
{"formula": "Ca2TaMoO6", "space_group": "C2/m", "property": "relaxed structure and formation energy", "method": {"name": "r²SCAN+U (U = 2.7 eV on Mo)", "program": "dft", "known_error": "On oxides and halides with a U in our tests, it missed measured formation enthalpies by 0.03 eV per atom and volumes by 1% on average. Its competing phases and elements may have used any of our builds. Put on one zero, their energies agreed within 0.13 meV per atom in nine of ten, but about one magnetic run in fifty ended in another state."}, "notes": ["The values with spin–orbit coupling rest on a further run, with no atom moved and the spins started along c. All the others leave it out.", "The hull is built from a list of measured and predicted phases of these elements, in the same method. Most of those were relaxed by a learned potential and then loosely by DFT, which in a few left the potential's cell as it was.", "The energies of the metals with a U, and of O₂, F₂ and Cl₂, each have a shift that is fitted to measured formation enthalpies.", "A label such as O1 counts that element's sites, in the structure's order.", "The formation energy is relative to fcc Ca, bcc Ta, Mo's fitted energy and O₂'s fitted energy.", "Its gap is called direct or indirect in the zone of the magnetic cell, which is twice as large as the crystal's primitive cell and folds its bands.", "The gap in r²SCAN+U may be too narrow, but a U on Mo or W can also open a gap in a crystal that is really a metal.", "r²SCAN+U can choose the wrong magnetic order, or give one to a crystal that really has none."], "caution": "Some of these results are doubtful; see the notes after them.", "structure": {"cell": {"a": 9.623, "b": 5.62, "c": 5.602, "beta": 125.07}, "sites": [["Ca", "4i", 0.2506, 0, 0.7721], ["Ta", "2a", 0, 0, 0], ["Mo", "2d", 0, 0.5, 0.5], ["O", "4i", 0.2396, 0, 0.3476], ["O", "8j", 0.0605, 0.2446, 0.8203]], "relaxed_in": "r²SCAN+U (U = 2.7 eV on Mo)", "before_relaxation": {"source": "a calculated one from the Alexandria database", "space_group": "C2/m", "cell": {"a": 9.733, "b": 5.703, "c": 5.653, "beta": 124.98}, "sites": [["Ca", "4i", 0.2507, 0, 0.7742], ["Ta", "2a", 0, 0, 0], ["Mo", "2d", 0, 0.5, 0.5], ["O", "4i", 0.2385, 0, 0.3491], ["O", "8j", 0.0617, 0.2435, 0.8221]]}}, "values": {"formation_energy_eV_per_atom": -3.073, "energy_above_hull_meV_per_atom": 0, "band_gap_eV": 2.57, "gap_is_direct": false, "least_direct_gap_eV": 2.82, "density_g_per_cm3": 6.07, "volume_Å3_per_atom": 12.4, "magnetic_order": "antiferromagnetic", "kind_of_order_is_decided_in_this_method": true, "net_moment_μB_per_formula_unit": 0.0, "formation_energy_with_spin_orbit_eV_per_atom": -3.071, "band_gap_with_spin_orbit_eV": 2.52, "dimensions_of_bonding": 3, "is_polar": false, "nearest_neighbours_Å": {"Ta–O": 1.98, "Mo–O": 2.1, "Ca–O": 2.32}, "neighbours": {"Ca": "7 O (5 at 2.32 to 2.42 and 2 at 2.90 Å) [4 more O at 3.18 to 3.23 Å]", "Ta": "6 O (4 at 1.98 and 2 at 1.99 Å) [TaO₆ octahedron]", "Mo": "6 O (4 at 2.10 and 2 at 2.13 Å) [MoO₆ octahedron, angles 86 to 94°]", "O1": "1 Ta at 1.99 Å, 1 Mo at 2.13 Å and 3 Ca (1 at 2.32 and 2 at 2.90 Å)", "O2": "1 Ta at 1.98 Å, 1 Mo at 2.10 Å (Ta–O–Mo 153°) and 2 Ca at 2.41 and 2.42 Å"}, "shortest_distances_of_other_pairs_Å": {"Ca–Ta": 3.31, "Ca–Mo": 3.34, "Ca–Ca": 3.8, "Ta–Mo": 3.94}, "lowest_mixture_of_other_formulas": [{"formula": "Ca4Ta2O9", "space_group": "P2_1/c", "share_of_atoms": 0.375, "formation_energy_eV_per_atom": -3.431, "structure_is_from": "the Materials Project"}, {"formula": "CaMo2O4", "space_group": "Pnma", "share_of_atoms": 0.35, "formation_energy_eV_per_atom": -2.387, "structure_is_from": "the Materials Project"}, {"formula": "Ca2Ta2O7", "space_group": "P2_1", "share_of_atoms": 0.275, "formation_energy_eV_per_atom": -3.422, "structure_is_by_analogy": true}], "energy_above_that_mixture_meV_per_atom": -10}, "notes_on_the_results": {"notes": ["A learned potential took the relaxation's first steps, and DFT finished it. Its relaxation looked for no distortion of lower symmetry, except any that an order of spins or orbitals brings. A separate calculation of its harmonic phonons, in the same method, gave an imaginary mode. That may mean that the crystal would distort at 0 K, but in a metal or a magnet it can also be only an error of that calculation. These values are for the structure as given.", "Through its 7 O, Ca shares edges with 4 Ca, 3 Ta and 3 Mo, and corners with 2 Ca, 1 Ta and 1 Mo. Through its 6 O, Ta shares edges with 6 Ca, and corners with 2 Ca and 6 Mo. Through its 6 O, Mo shares edges with 6 Ca, and corners with 2 Ca and 6 Ta.", "Another structure of this formula, one from the Materials Project in space group P2_1/m, lies 2 meV per atom below the crystal, which counts as a tie, and has nearly the same volume.", "Occupations of the d shells' natural orbitals, out of 1 for each spin, with U = 2.7 eV on Mo: Mo, majority 0.98 × 2, 0.97, 0.29 × 2 and minority 0.26 × 2, 0.12 × 2, 0.11."]}, "run_times": {"relaxation_and_ground_state": ["The learned potential PET-MAD, first guess at the structure, which DFT may not use (10 atoms): 10 s on 4 vCPUs (AMD EPYC).", "r²SCAN+U single point, 7 runs: from 8 s (10 atoms, 4×4×4 k-mesh, light settings) to 17 s (10 atoms, 4×4×4 k-mesh, spin-polarised) on 4 vCPUs (AMD EPYC), summing to 87 s.", "r²SCAN+U single point, 5 runs (spin-polarised): from 7 s (20 atoms, 32 k-points, light settings) to 22 s (20 atoms, 192 k-points) on 16 vCPUs (AMD EPYC), summing to 60 s.", "r²SCAN+U relaxation (10 atoms, 4×4×4 k-mesh, spin-polarised, 6 steps): 11 s on 16 vCPUs (AMD EPYC).", "r²SCAN+U single point with band energies, 3 runs (20 atoms, spin-polarised): from 8 s (24 k-points, bands at 13 k-points) to 34 s (192 k-points, bands at 146 k-points) on 16 vCPUs (AMD EPYC), summing to 69 s.", "r²SCAN+U+SOC single point with band energies (20 atoms, 24 k-points, bands at 13 k-points): 67 s on 16 vCPUs (AMD EPYC).", "Together these used 62 vCPU-minutes."]}}